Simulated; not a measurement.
{"formula": "NbPt2Cu", "space_group": "P4/mmm", "property": "optical response and colour of a metal", "method": {"name": "r²SCAN", "program": "dft", "known_error": "In our tests on 21 metals, its reflectance near 633 nm missed the measured one by 4 percentage points in the median, but by 19 to 28 in copper, TiN and AuAl₂, and in an earlier test by 38 in VN."}, "notes": ["The spectrum is that of independent particles, without local fields or spin–orbit coupling. The free electrons' damping isn't calculated, but taken as 0.1 eV. The transitions between bands are smeared by 0.1 eV, and their lifetimes, which would smooth peaks and dips, are left out.", "A reflectance is a flat surface's at normal incidence, and the colour is that of its mirror reflection in daylight. They and ε are means over polarisations. The film is free-standing and has that mean ε, and the sunlight is AM1.5G. The sphere is far smaller than the wavelength, and a value for a range is a mean over photon energy. The dip is the lowest clear local minimum from 390 to 750 nm, and its place is only rough.", "r²SCAN puts the filled d bands of Cu too high, so any transitions from them begin too low, in a true metal by some tenths of an eV.", "The lowest plasmon is taken as the first energy at which ε₁ rises through zero with an ε₂ under 2, or under 5 if that zero is sharp."], "values": {"unscreened_plasma_energy_of_free_electrons_eV": 6.15, "least_unscreened_plasma_energy_over_polarisations_eV": 5.52, "polarisation_of_plasmon_and_onset": "across c", "lowest_plasmon_eV": null, "interband_onset_eV": null, "reflectance_percent": {"450 nm": 55, "550 nm": 58, "633 nm": 65, "650 nm": 66}, "permittivity_at_633_nm": {"ε1": -8.8, "ε2": 26}, "dip_in_reflectance": {"wavelength_nm": 420, "reflectance_percent": 53}, "interband_ε2": {"0.5 eV": 57, "0.75 eV": 34, "1 eV": 33, "1.25 eV": 36, "1.5 eV": 34, "2 eV": 24, "3 eV": 19, "5 eV": 7.7}, "plasmonic_quality_−ε1/ε2_at_633_nm": 0.34, "colour_CIELAB": {"L*": 82, "a*": 2, "b*": 4, "C*": 4}, "sunlight_absorbed_by_an_opaque_piece_percent": 35, "daylight_through_a_10_nm_film_percent": 18, "width_of_hyperbolic_range_eV": 0.0, "absorption_of_a_small_sphere_in_water_um2_per_um3": {"400 to 700 nm": 12, "700 to 1350 nm": 3.9}, "mean_interband_ε2_from_800_to_2500_nm": 36}, "structure": {"cell": {"a": 2.84, "c": 7.355}, "sites": [["Nb", "1a", 0, 0, 0], ["Pt", "2h", 0.5, 0.5, 0.2631], ["Cu", "1b", 0, 0, 0.5]], "relaxed_in": "r²SCAN", "starting_structure": "a calculated one from the Alexandria database"}, "ground_state": {"method": "r²SCAN", "program": "dft", "energy_above_hull_meV_per_atom": 98, "magnetic_order": "none"}, "notes_on_the_results": {"notes": ["The free electrons' plasma energy is 6.15 eV (6.5 across c and 5.5 along c). The plasmon is given for light polarised across c, where the crystal conducts best. That polarisation's ε₁ first rises through zero at 11.68 eV, but with an ε₂ of 2.3 that is too damped to count as a plasmon. With such a loss a zero counts only if its width is under a fifth of its energy, and this one's width is 9.85 eV. That polarisation has no plasmon up to 24 eV.", "For light polarised across c, the ε₂ of the transitions between bands is already over 1 at 0.3 eV, the lowest energy that is looked at, so no onset is given.", "The absorption of a small sphere of it in water has no strong, clear peak between 0.5 and 5 eV, but rises to 69 μm² per μm³ by 5 eV. The sphere's plasmon needs ε₁ near −3.5 and a small ε₂.", "From 2.57 eV to 3.16 eV, ε₁ is negative for one polarisation and positive for another, and that is the widest of several such stretches. But to count as hyperbolic it has to be larger in size than ε₂ in both, and no such range is 0.05 eV wide. Within that stretch it comes nearest at 2.90 eV, where ε is −3.1 + 18i across c and 3.1 + 18i along c.", "The remaining notes are on the crystal's structure and ground state.", "The crystal lies 98 meV per atom above another structure of this formula, one from OQMD in space group Pmmn."]}, "run_times": {"this_property": ["r²SCAN single point with independent-particle optics (4 atoms, 968 k-points, 484-point k-mesh for the optics, 69 bands, k·p interpolation between the k-points): 59 s on 4 vCPUs (Intel Xeon)."]}}